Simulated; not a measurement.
{"formula": "La2ScAl3", "space_group": "R-3m", "property": "electric field gradients and quadrupole couplings", "method": {"name": "r²SCAN", "program": "dft", "known_error": "In our tests on 74 crystals, 83 quadrupole couplings of various elements lay typically 10% from the measured ones, and within 25% four times in five, though small ones can be far off."}, "notes": ["The gradients are for atoms at rest. Vzz is the tensor's principal value of largest size. A coupling is the size of eQVzz/h, for the isotope's tabulated quadrupole moment Q (Stone, IAEA, INDC(NDS)-0833, 2021)."], "caution": "Some of these results are doubtful; see the notes after them.", "structure": {"cell": {"a": 5.97, "c": 14.214}, "sites": [["La", "6c", 0, 0, 0.3757], ["Sc", "3a", 0, 0, 0], ["Al", "9d", 0.5, 0, 0.5]], "relaxed_in": "r²SCAN", "starting_structure": "a calculated one from the Alexandria database"}, "values": {"sites": {"La": {"Vzz_1e21_V_per_m2": 10.0, "asymmetry": 0.0, "isotope": "139La", "quadrupole_coupling_size_MHz": 49.9, "highest_NQR_line_MHz": 10.7}, "Sc": {"Vzz_1e21_V_per_m2": -1.41, "asymmetry": 0.0, "isotope": "45Sc", "quadrupole_coupling_size_MHz": 7.48, "highest_NQR_line_MHz": 1.6}, "Al": {"Vzz_1e21_V_per_m2": -2.59, "asymmetry": 0.28, "Vzz_axis": "at 22° to its shortest bond (to Sc)", "isotope": "27Al", "quadrupole_coupling_size_MHz": 9.19, "highest_NQR_line_MHz": 2.71}}}, "ground_state": {"method": "r²SCAN", "program": "dft", "energy_above_hull_meV_per_atom": 7, "magnetic_order": "none"}, "notes_on_the_results": {"notes": ["By Löwdin's projections, Al's p orbital along the axis of Vzz holds 0.93 electrons, and the two across it 0.72 each on average. These counts move charge from anions to cations, so they compare only between sites with like neighbours, and to about 0.03 electron. In our tests such counts followed large changes of a gradient, but not always those of about 10%.", "At La and Sc, a coarser mesh of k-points may change the gradient by up to a quarter, or by 0.04 × 10²¹ V/m² where it is small."]}, "run_times": {"this_property": ["r²SCAN single point with electric field gradients (6 atoms, 14×14×14 k-mesh): 8 s on 16 vCPUs (AMD EPYC).", "r²SCAN single point with electric field gradients (6 atoms, 11×11×11 k-mesh): 12 s on 4 vCPUs (AMD EPYC).", "r²SCAN single point (6 atoms, 676 k-points): 14 s on 4 vCPUs (AMD EPYC).", "Together these used 3.9 vCPU-minutes."]}}